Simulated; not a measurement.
{"formula": "Ca2Pt3CuSi4", "space_group": "P-4m2", "property": "electric field gradients and quadrupole couplings", "method": {"name": "r²SCAN", "program": "dft", "known_error": "These runs use's own PAW data, which differ from the ground state's."}, "notes": ["The gradients are for atoms at rest. Vzz is the tensor's principal value of largest size. A coupling is the size of eQVzz/h, for the isotope's tabulated quadrupole moment Q (Stone, IAEA, INDC(NDS)-0833, 2021). A site's number counts its element's sites in the structure's order.", "Spin–orbit coupling is left out, which can move the gradients at and beside Pt. In our tests it moved some heavy elements' by next to nothing, and Bi's in Bi₂Se₃ by over half."], "caution": "Some of these results are doubtful; see the notes after them.", "values": {"sites": {"Ca": {"Vzz_1e21_V_per_m2": 1.27, "asymmetry": 0.34, "isotope": "43Ca", "quadrupole_coupling_size_MHz": 1.25, "highest_NQR_line_MHz": 0.265}, "Pt1": {"Vzz_1e21_V_per_m2": 2.21, "asymmetry": 0.0, "Vzz_axis": "along c"}, "Pt2": {"Vzz_1e21_V_per_m2": 2.16, "asymmetry": 0.71, "Vzz_axis": "at right angles to c"}, "Cu": {"Vzz_1e21_V_per_m2": 1.23, "asymmetry": 0.0, "isotope": "63Cu", "quadrupole_coupling_size_MHz": 6.55, "highest_NQR_line_MHz": 3.27}, "Si1": {"Vzz_1e21_V_per_m2": -2.52, "asymmetry": 0.0}, "Si2": {"Vzz_1e21_V_per_m2": -2.57, "asymmetry": 0.0}, "Si3": {"Vzz_1e21_V_per_m2": 0.6, "asymmetry": 0.4}}}, "structure": {"cell": {"a": 4.16, "c": 9.9}, "sites": [["Ca", "2g", 0, 0.5, 0.2491], ["Pt", "1a", 0, 0, 0], ["Pt", "2g", 0, 0.5, 0.6268], ["Cu", "1b", 0.5, 0.5, 0], ["Si", "1c", 0.5, 0.5, 0.5], ["Si", "1d", 0, 0, 0.5], ["Si", "2g", 0, 0.5, 0.8708]], "relaxed_in": "r²SCAN", "starting_structure": "a calculated one from the Alexandria database"}, "ground_state": {"method": "r²SCAN", "program": "dft", "energy_above_hull_meV_per_atom": 0, "magnetic_order": "none"}, "notes_on_the_results": {"notes": ["At Pt1, a coarser mesh of k-points changes the gradient by 8%.", "At Pt2, a coarser mesh of k-points changes the gradient by 7%.", "By Löwdin's projections in the DFT code, Pt1's d orbitals hold 9.01 electrons, and dxy + dx²−y² − (dxz + dyz)/2 − dz² is −0.03, with z along the axis of Vzz; Pt2's d orbitals hold 8.95 electrons, and dxy + dx²−y² − (dxz + dyz)/2 − dz² is +0.02, with z along the axis of Vzz. These counts move charge from anions to cations, so they compare only between sites with like neighbours, and to about 0.03 electron. A positive imbalance makes Vzz more positive, but uneven p orbitals, which aren't counted, often outweigh it.", "The gradient at Pt1 and Pt2 is what is left of large parts that cancel.", "At Ca, Cu, Si1, Si2 and Si3, a coarser mesh of k-points may change the gradient by up to a quarter, or by 0.04 × 10²¹ V/m² where it is small.", "We haven't compared a gradient at Pt1 and Pt2 with measurement, so the known error doesn't cover it."]}, "run_times": {"this_property": ["r²SCAN single point with electric field gradients (10 atoms, 2,352 k-points): 3.1 min on 4 vCPUs (Intel Xeon).", "r²SCAN single point with electric field gradients on a coarser k-mesh as a check (10 atoms, 1,152 k-points): 89 s on 4 vCPUs (Intel Xeon).", "r²SCAN single point (10 atoms, 576 k-points): 38 s on 4 vCPUs (AMD EPYC).", "Together these used 21 vCPU-minutes."]}}